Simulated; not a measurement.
{"formula": "BaAu2AsSe4", "space_group": "I222", "property": "electric field gradients and quadrupole couplings", "method": {"name": "r²SCAN+rVV10", "program": "dft", "known_error": "These runs use's own PAW data, which differ from the ground state's."}, "notes": ["The gradients are for atoms at rest. Vzz is the tensor's principal value of largest size. A coupling is the size of eQVzz/h, for the isotope's tabulated quadrupole moment Q (Stone, IAEA, INDC(NDS)-0833, 2021).", "Spin–orbit coupling is left out, which can move the gradients at and beside Au. In our tests it moved some heavy elements' by next to nothing, and Bi's in Bi₂Se₃ by over half."], "caution": "Some of these results are doubtful; see the notes after them.", "values": {"sites": {"Ba": {"Vzz_1e21_V_per_m2": -5.83, "asymmetry": 0.9, "isotope": "137Ba", "quadrupole_coupling_size_MHz": 33.3, "highest_NQR_line_MHz": 18.7}, "Au": {"Vzz_1e21_V_per_m2": -38.0, "asymmetry": 0.08, "Vzz_axis": "towards a neighbouring Se", "isotope": "197Au", "quadrupole_coupling_size_MHz": 502, "highest_NQR_line_MHz": 251}, "As": {"Vzz_1e21_V_per_m2": -1.14, "asymmetry": 0.64, "isotope": "75As", "quadrupole_coupling_size_MHz": 8.61, "highest_NQR_line_MHz": 4.59}, "Se": {"Vzz_1e21_V_per_m2": -31.8, "asymmetry": 0.85}}}, "structure": {"cell": {"a": 6.583, "b": 7.983, "c": 8.393}, "sites": [["Ba", "2a", 0, 0, 0], ["Au", "4j", 0, 0.5, 0.1759], ["As", "2c", 0, 0, 0.5], ["Se", "8k", 0.2035, 0.1861, 0.3241]], "relaxed_in": "r²SCAN+rVV10", "starting_structure": "a calculated one from the Alexandria database"}, "ground_state": {"method": "r²SCAN+rVV10", "program": "dft", "energy_above_hull_meV_per_atom": 120, "magnetic_order": "none"}, "notes_on_the_results": {"notes": ["Among the atoms of Au, Vzz lies along 2 different directions.", "By Löwdin's projections in the DFT code, Au's d orbitals hold 9.70 electrons, and dxy + dx²−y² − (dxz + dyz)/2 − dz² is +0.18, with z along the axis of Vzz. These counts move charge from anions to cations, so they compare only between sites with like neighbours, and to about 0.03 electron. A positive imbalance makes Vzz more positive, but uneven p orbitals, which aren't counted, often outweigh it.", "The gradient at Au is less sure than the known error says. Those of linear gold(I) were 11 to 38% too small, and those of square-planar gold(III) up to 1.9 mm/s off, most of all where the measured one is near zero.", "At Ba, As and Se, a coarser mesh of k-points may change the gradient by up to a quarter, or by 0.04 × 10²¹ V/m² where it is small.", "Where the asymmetry is near 1, Vzz's sign and axis say little."]}, "run_times": {"this_property": ["r²SCAN+rVV10 single point with electric field gradients (8 atoms, 2,048 k-points): 1.7 min on 4 vCPUs (Intel Xeon).", "r²SCAN+rVV10 single point with electric field gradients on a coarser k-mesh as a check (8 atoms, 864 k-points): 2.1 min on 4 vCPUs (Intel Xeon).", "r²SCAN+rVV10 single point (8 atoms, 384 k-points): 53 s on 4 vCPUs (AMD EPYC).", "Together these used 19 vCPU-minutes."]}}